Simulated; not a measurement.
{"formula": "TmAu4", "space_group": "I4/m", "property": "optical response and colour of a metal", "method": {"name": "r²SCAN", "program": "our DFT code", "known_error": "In our tests on 21 metals, its reflectance near 633 nm missed the measured one by 4 percentage points in the median, but by 19 to 28 in copper, TiN and AuAl₂, and in an earlier test by 38 in VN."}, "notes": ["The spectrum is that of independent particles, without local fields or spin–orbit coupling. The free electrons' damping isn't calculated, but taken as 0.1 eV. The transitions between bands are smeared by 0.1 eV, and their lifetimes, which would smooth peaks and dips, are left out.", "A reflectance is a flat surface's at normal incidence, and the colour is that of its mirror reflection in daylight. They and ε are means over polarisations. The film is free-standing and has that mean ε, and the sunlight is AM1.5G. The sphere is far smaller than the wavelength, and a value for a range is a mean over photon energy.", "r²SCAN puts the filled d bands of Au too high, so any transitions from them begin too low, in a true metal by some tenths of an eV. The 4f electrons of Tm are held in the core, so every transition from or to them is missing.", "The lowest plasmon is taken as the first energy at which ε₁ rises through zero with an ε₂ under 2, or under 5 if that zero is sharp. The strongest peak of energy loss can lie far higher. Over 8 eV ε₁ often grazes zero, so the plasmon can be many eV wide, and another zero could have counted. Its energy hasn't been tested against measurement.", "The remaining notes are on the crystal's structure and ground state.", "Tm is calculated as trivalent, with its 4f electrons held in the core, so their moment and levels are left out. Its PAW file is pslibrary's, regenerated with an added f projector that was set by agreement with VASP.", "The ground state's values with spin–orbit coupling are our DFT code's without it, plus the changes that VASP finds in r²SCAN, since our DFT code can't add it with our PAW files that hold 4f electrons in the core."], "structure": {"cell": {"a": 6.705, "c": 4.143}, "sites": [["Tm", "2a", 0, 0, 0], ["Au", "8h", 0.1999, 0.3992, 0]], "relaxed_in": "r²SCAN", "starting_structure": "a calculated one from the Materials Project"}, "values": {"unscreened_plasma_energy_of_free_electrons_eV": 5.15, "polarisation_of_plasmon_and_onset": "none, as they are those of the mean ε", "lowest_plasmon_eV": 11.69, "interband_onset_eV": null, "reflectance_percent": {"450 nm": 56, "550 nm": 60, "633 nm": 60, "650 nm": 60}, "permittivity_at_633_nm": {"ε1": -4.8, "ε2": 23}, "interband_ε2": {"0.5 eV": 12, "0.75 eV": 12, "1 eV": 19, "1.25 eV": 35, "1.5 eV": 34, "2 eV": 23, "3 eV": 11, "5 eV": 7.4}, "plasmonic_quality_−ε1/ε2_at_633_nm": 0.2, "colour_CIELAB": {"L*": 82, "a*": -1, "b*": 4, "C*": 4}, "sunlight_absorbed_by_an_opaque_piece_percent": 40, "daylight_through_a_10_nm_film_percent": 21, "width_of_hyperbolic_range_eV": 0.0, "absorption_of_a_small_sphere_in_water_um2_per_um3": {"400 to 700 nm": 17, "700 to 1350 nm": 4.3}, "mean_interband_ε2_from_800_to_2500_nm": 23}, "ground_state": {"method": "r²SCAN", "program": "our DFT code", "energy_above_hull_meV_per_atom": 0, "magnetic_order_without_4f_moments": "none"}, "notes_on_the_results": {"notes": ["The free electrons' plasma energy is 5.15 eV (5.2 across c and 5.1 along c). The mean ε₁ first rises through zero at 0.87 eV, but with an ε₂ of 21 that is too damped to count as a plasmon. The lowest zero that is sharp, or has little loss, is the plasmon at 11.69 eV.", "Up to 8 eV, the mean ε₂ of the transitions between bands has a local peak of 37 at 1.4 eV. It is already over 1 at 0.3 eV, the lowest energy that is looked at, so no onset is given. A clear window, in which it stays under 1 just above the plasmon, is looked for only where the plasmon lies under 5 eV.", "At 633 nm, by axis, ε is 0.53 + 22i across c and −15 + 26i along c. Depending on the polarisation, it reflects 55% across c and 70% along c, a contrast of 15 points.", "The absorption of a small sphere of it in water has no strong, clear peak between 0.5 and 5 eV, but rises to 58 μm² per μm³ by 5 eV. The sphere's plasmon needs ε₁ near −3.5 and a small ε₂.", "From 5.36 eV to 6.45 eV, ε₁ is negative for one polarisation and positive for another, and that is the widest of several such stretches. But to count as hyperbolic it has to be larger in size than ε₂ in both, and no such range is 0.05 eV wide. Within that stretch it comes nearest at 6.41 eV, where ε is −0.48 + 6.4i across c and 0.77 + 8.9i along c."]}, "run_times": {"this_property": ["Our DFT code, r²SCAN single point with independent-particle optics (5 atoms, 768 k-points, 33 empty bands): 10 min on 4 vCPUs (AMD EPYC)."]}}